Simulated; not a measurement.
{"material": "NbGa₃ on Ge(111)", "family": "metallic compounds on silicon and germanium", "design": {"semiconductor": "Ge", "face": "(111)", "contact": "NbGa3"}, "name": "NbGa₃ on Ge(111)", "semiconductor": "Ge", "semiconductor_face": "(111)", "contact": "NbGa3", "contact_structure": "relaxed from COD 8107412", "contact_space_group": "I4/mmm", "spin": "none, so any magnetic order is left out", "terminating_element": null, "segregated_element": null, "method": "Periodic cells of alternating semiconductor and contact, each with two interfaces and its own orientation of the contact, which takes the strain. The learned potential PET-MAD chose each cell's endings and arrangement. Our DFT code then relaxed all but the semiconductor's middle in r²SCAN (PAW, 480 eV). A barrier joins r²SCAN's Fermi level to the bulk's HSE06 band edges through the electrostatic potential in that middle, with spin–orbit coupling in the valence edge. It and the interface energy are means of the cell's two interfaces. The interface energy is against the bulk semiconductor and the strained contact, whose strain energy is the learned potential's, at the chemical potentials given, which are in the middle of any range that is left free, and against the pure element for any added atoms. That with no reservoir has each cell at the potentials that favour it least, of those that the two crystals allow. A relaxation has settled once its forces are under 0.12 eV/Å and the next step promises under 0.03 eV, or once they are under 0.35 eV/Å and two steps have gained under 0.03 eV.", "check_against_measurements": {"summary": "This method failed its comparison with measurements on such contacts. Against published barriers of 12 compound contacts on Si and Ge, half of them sputtered nitrides and most with one reading, it was 0.30 eV off (root mean square). The difference between two contacts was 0.36 eV off, which is worse than the 0.26 eV of predicting none, and had the right sign in only 7 of 18 pairs that differ by 0.2 eV or more. Three of the nitrides, including the worst miss, had an amorphous layer at the interface, which the calculation lacks, but it fails without them too. SiGe and interface energies are unchecked. So these values are this method's, and aren't known to be a real contact's.", "properties": {}}, "known_limit": "In the comparison with measurements, six of the seven contacts on Ge whose electron barriers were calculated under 0.35 eV measure 0.49 to 0.60 eV. So a low calculated electron barrier on Ge, or a high one for holes, is probably not a real contact's.", "notes": ["every interface is clean and at 0 K; the search lets the outer 3 to 4 Å of each crystal mix, which for a reactive metal can take up most or all of the contact, as that may be only 11 Å thick", "the search is short and can miss the lowest arrangement, and the barriers have no image lowering or band bending", "the k-mesh is shifted to leave out the zone's centre, so states at a band's very edge aren't sampled; a negative barrier means that the Fermi level lies in the band, and its size is rough", "VASP supplied the band edges' small steps from the k-mesh to the true extrema, and the spin–orbit shift"], "caution": "Some of these results are doubtful; see the notes after them.", "electron_barrier_eV": 0.77, "hole_barrier_eV": -0.12, "hse06_band_gap_eV": 0.65, "interface_energy_J_per_m2": 1.05, "interface_energy_with_no_reservoir_J_per_m2": 1.27, "values_are": "means over the cells", "cells_without_a_result": 0, "barrier_standard_error_eV": 0.07, "barrier_standard_error_is": "from the 0.14 eV by which such a contact's cells usually scatter", "chemical_potentials_against_the_elements_eV": {"Ge": 0.0, "Nb": -0.69, "Ga": -0.23}, "cells": [{"contact_face": "(110)", "contact_strains_percent": [5.5, -1.0], "area_angstrom2": 97.6, "formula": "Ga68Ge98Nb24", "electron_barrier_eV": 0.76, "hole_barrier_eV": -0.1, "interface_energy_J_per_m2": 1.03, "rough_electron_barriers_at_the_semiconductors_upper_and_lower_faces_from_the_field_in_its_middle_eV": [0.7, 0.81], "k_mesh": [4, 4, 1], "largest_force_eV_per_angstrom": 0.113, "relaxation_settled": true, "thickest_mixed_layer_angstrom": 1.0, "contact_atoms": 92, "contact_atoms_over_3.6_angstrom_from_the_semiconductors": 58, "structure_from_the_learned_potential": {"lattice_angstrom": [[-2.007, 10.427, 0.0], [-8.027, -6.951, 0.0], [1.885, -1.712, 38.821]], "species": ["Ga", "Ga", "Ga", "Ga", "Nb", "Nb", "Nb", "Nb", "Ga", "Ga", "Ga", "Ga", "Ga", "Ga", "Ga", "Ga", "Nb", "Nb", "Nb", "Nb", "Ga", "Ga", "Ga", "Ga", "Ge", "Ge", "Ge", "Ge", "Ga", "Ge", "Ge", "Ga", "Ge", "Ge", "Ge", "Ge", "Ge", "Ge", "Ge", "Ge", "Ge", "Ge", "Ge", "Ge", "Ge", "Ge", "Ge", "Ge", "Ge", "Ge", "Ge", "Ge", "Ge", "Ge", "Ge", "Ge", "Ge", "Ge", "Ge", "Ge", "Ge", "Ge", "Ge", "Ge", "Ge", "Ge", "Ge", "Ge", "Ge", "Ge", "Ge", "Ge", "Ge", "Ge", "Ge", "Ge", "Ge", "Ge", "Ge", "Ge", "Ge", "Ge", "Ge", "Ge", "Ge", "Ge", "Ge", "Ge", "Ge", "Ge", "Ge", "Ge", "Ge", "Ge", "Ge", "Ge", "Ge", "Ge", "Ge", "Ge", "Ge", "Ge", "Ge", "Ge", "Ge", "Ge", "Ge", "Ge", "Ge", "Ge", "Ge", "Ge", "Ge", "Ge", "Ge", "Ge", "Ge", "Ge", "Ge", "Ge", "Ga", "Ge", "Ge", "Ge", "Ga", "Ge", "Ga", "Ga", "Ga", "Ga", "Nb", "Nb", "Nb", "Nb", "Ga", "Ga", "Ga", "Ga", "Ga", "Ga", "Ga", "Ga", "Nb", "Nb", "Nb", "Nb", "Ga", "Ga", "Ga", "Ga", "Ga", "Ga", "Ga", "Ga", "Ga", "Ga", "Ga", "Ga", "Ga", "Ga", "Ga", "Ga", "Nb", "Nb", "Nb", "Nb", "Ga", "Ga", "Ga", "Ga", "Ga", "Ga", "Ga", "Ga", "Ga", "Ga", "Ga", "Ga", "Nb", "Nb", "Nb", "Nb", "Ga", "Ga", "Ga", "Ga", "Ga", "Ga", "Ga", "Ga"], "cartesian_positions_angstrom": [[-8.758, -2.474, -15.483], [-4.747, 1.023, -15.451], [-5.758, 6.256, -15.459], [-9.784, 2.795, -15.457], [-6.756, -0.719, -15.438], [-7.758, 4.513, -15.404], [-3.748, 7.983, -15.397], [-2.769, 2.781, -15.367], [-7.234, 1.881, -14.223], [-4.266, -1.545, -14.165], [-9.238, 0.117, -14.134], [-6.307, -3.332, -14.123], [-5.312, 3.715, -14.042], [-3.244, 5.416, -14.013], [-2.227, 0.195, -13.938], [-8.284, -5.071, -13.866], [-8.757, -2.414, -12.876], [-9.564, 2.6, -12.853], [-4.822, 1.081, -12.842], [-5.814, 6.35, -12.84], [-3.719, 8.073, -12.56], [-2.986, 3.034, -12.507], [-6.725, -0.768, -12.514], [-7.808, 4.585, -12.472], [-7.193, 1.882, -11.684], [-4.308, -1.68, -11.603], [-9.202, -0.048, -11.382], [-6.354, -3.322, -11.289], [-5.391, 3.822, -11.243], [-3.723, 5.882, -11.074], [-0.697, 0.334, -10.867], [-0.974, 2.852, -10.824], [-3.237, 0.408, -10.803], [-8.134, 0.017, -8.845], [-5.967, 3.518, -8.769], [-6.077, -3.423, -8.719], [-4.002, 6.866, -8.702], [-1.949, 3.434, -8.602], [-0.055, -0.013, -8.534], [-3.985, 0.066, -8.492], [-6.096, 1.194, -7.874], [-8.015, 4.656, -7.866], [-4.007, -2.338, -7.849], [-8.045, -2.251, -7.798], [-2.035, 8.072, -7.798], [-3.989, 4.598, -7.77], [-1.985, 1.192, -7.66], [-8.027, -2.317, -5.325], [-2.007, 8.11, -5.325], [-6.02, 1.158, -5.325], [-8.027, 4.634, -5.325], [-2.007, 1.158, -5.325], [-4.013, 4.634, -5.325], [-4.013, -2.317, -5.325], [-6.02, -1.158, -4.506], [-8.027, 2.317, -4.506], [-4.013, 2.317, -4.506], [-6.02, 5.793, -4.506], [-8.027, -4.634, -4.506], [-2.007, 5.793, -4.506], [-2.007, -1.158, -4.506], [-6.02, -1.158, -2.048], [-8.027, 2.317, -2.048], [-4.013, 2.317, -2.048], [-6.02, 5.793, -2.048], [-8.027, -4.634, -2.048], [-2.007, 5.793, -2.048], [-2.007, -1.158, -2.048], [-4.013, 0.0, -1.229], [-6.02, 3.476, -1.229], [-2.007, 3.476, -1.229], [-4.013, 6.951, -1.229], [-6.02, -3.476, -1.229], [-8.027, 0.0, -1.229], [-2.007, 10.427, -1.229], [-4.013, 0.0, 1.229], [-6.02, 3.476, 1.229], [-2.007, 3.476, 1.229], [-4.013, 6.951, 1.229], [-6.02, -3.476, 1.229], [-8.027, 0.0, 1.229], [0.0, 0.0, 1.229], [-2.007, 1.158, 2.048], [-4.013, 4.634, 2.048], [-8.027, -2.317, 2.048], [-2.007, 8.11, 2.048], [-4.013, -2.317, 2.048], [-6.02, 1.158, 2.048], [-8.027, 4.634, 2.048], [-2.007, 1.158, 4.506], [-4.013, 4.634, 4.506], [-8.027, -2.317, 4.506], [-2.007, 8.11, 4.506], [-4.013, -2.317, 4.506], [-6.02, 1.158, 4.506], [-8.027, 4.634, 4.506], [-8.027, -4.634, 5.325], [-2.007, 5.793, 5.325], [-6.02, -1.158, 5.325], [-8.027, 2.317, 5.325], [-2.007, -1.158, 5.325], [-4.013, 2.317, 5.325], [-6.02, 5.793, 5.325], [-5.998, 5.786, 7.708], [-5.996, -1.16, 7.762], [-8.044, 2.239, 7.766], [-8.025, -4.594, 7.784], [-2.034, 5.799, 7.822], [-2.107, -1.109, 7.872], [-4.022, 2.306, 7.889], [-6.09, 3.492, 8.547], [-10.026, 3.495, 8.528], [-5.954, -3.484, 8.566], [-8.008, -0.108, 8.655], [-4.061, 6.976, 8.689], [-1.98, 3.511, 8.757], [-4.147, 0.024, 8.876], [-5.017, -3.992, 10.824], [-9.34, 3.917, 10.836], [-6.798, 3.934, 10.867], [-7.89, -0.91, 11.02], [-4.324, 7.104, 11.247], [-1.437, 3.856, 11.286], [-5.295, -0.021, 11.386], [-2.348, 8.758, 11.569], [-3.325, 1.914, 11.671], [-2.778, -0.763, 12.462], [-7.088, -3.906, 12.479], [-3.932, 4.613, 12.473], [-7.891, 1.178, 12.582], [-0.945, 1.15, 12.819], [-1.899, 6.334, 12.857], [-4.837, -2.391, 12.844], [-5.69, 2.653, 12.861], [-6.382, 5.373, 13.879], [-8.366, 3.693, 13.938], [-7.382, -1.485, 13.934], [-4.41, 7.132, 14.088], [-1.401, 3.738, 14.104], [-5.339, 0.157, 14.108], [-2.37, 8.89, 14.168], [-3.344, 1.922, 14.214], [-6.894, -4.149, 15.338], [-3.859, 4.54, 15.4], [-7.878, 1.059, 15.421], [-2.866, -0.688, 15.426], [-0.853, 1.05, 15.444], [-5.887, 2.821, 15.461], [-1.855, 6.279, 15.471], [-4.873, -2.434, 15.455], [-5.374, 0.177, 16.739], [-1.352, 3.67, 16.752], [-6.379, 5.402, 16.643], [-2.364, 8.891, 16.782], [-3.366, 1.928, 16.801], [-7.371, -1.56, 16.67], [-4.374, 7.135, 16.736], [-8.387, 3.672, 16.687], [-7.876, 1.058, 18.061], [-3.867, 4.539, 18.052], [-6.867, -4.168, 18.013], [-2.86, -0.683, 18.069], [-4.869, -2.416, 18.099], [-0.867, 1.066, 18.111], [-5.874, 2.796, 18.111], [-1.86, 6.284, 18.12], [-7.37, -1.564, 19.368], [-3.364, 1.929, 19.443], [-8.395, 3.679, 19.414], [-4.37, 7.143, 19.389], [-5.369, 0.184, 19.385], [-1.351, 3.657, 19.425], [-6.384, 5.404, 19.361], [-2.37, 8.888, 19.46], [-1.843, 6.259, 20.773], [-5.884, 2.812, 20.765], [-0.851, 1.051, 20.784], [-4.873, -2.422, 20.743], [-6.881, -4.151, 20.687], [-2.872, -0.677, 20.722], [-7.88, 1.061, 20.711], [-3.869, 4.544, 20.711], [-1.357, 3.653, 22.118], [-5.376, 0.193, 22.017], [-2.364, 8.89, 22.151], [-6.388, 5.403, 22.042], [-7.378, -1.565, 22.044], [-3.364, 1.928, 22.102], [-8.392, 3.664, 22.156], [-4.372, 7.144, 22.038]]}, "structure_relaxed_in_r2scan": {"lattice_angstrom": [[-2.007, 10.427, 0.0], [-8.027, -6.951, 0.0], [1.859, -1.711, 38.85]], "species": ["Ga", "Ga", "Ga", "Ga", "Nb", "Nb", "Nb", "Nb", "Ga", "Ga", "Ga", "Ga", "Ga", "Ga", "Ga", "Ga", "Nb", "Nb", "Nb", "Nb", "Ga", "Ga", "Ga", "Ga", "Ge", "Ge", "Ge", "Ge", "Ga", "Ge", "Ge", "Ga", "Ge", "Ge", "Ge", "Ge", "Ge", "Ge", "Ge", "Ge", "Ge", "Ge", "Ge", "Ge", "Ge", "Ge", "Ge", "Ge", "Ge", "Ge", "Ge", "Ge", "Ge", "Ge", "Ge", "Ge", "Ge", "Ge", "Ge", "Ge", "Ge", "Ge", "Ge", "Ge", "Ge", "Ge", "Ge", "Ge", "Ge", "Ge", "Ge", "Ge", "Ge", "Ge", "Ge", "Ge", "Ge", "Ge", "Ge", "Ge", "Ge", "Ge", "Ge", "Ge", "Ge", "Ge", "Ge", "Ge", "Ge", "Ge", "Ge", "Ge", "Ge", "Ge", "Ge", "Ge", "Ge", "Ge", "Ge", "Ge", "Ge", "Ge", "Ge", "Ge", "Ge", "Ge", "Ge", "Ge", "Ge", "Ge", "Ge", "Ge", "Ge", "Ge", "Ge", "Ge", "Ge", "Ge", "Ge", "Ge", "Ga", "Ge", "Ge", "Ge", "Ga", "Ge", "Ga", "Ga", "Ga", "Ga", "Nb", "Nb", "Nb", "Nb", "Ga", "Ga", "Ga", "Ga", "Ga", "Ga", "Ga", "Ga", "Nb", "Nb", "Nb", "Nb", "Ga", "Ga", "Ga", "Ga", "Ga", "Ga", "Ga", "Ga", "Ga", "Ga", "Ga", "Ga", "Ga", "Ga", "Ga", "Ga", "Nb", "Nb", "Nb", "Nb", "Ga", "Ga", "Ga", "Ga", "Ga", "Ga", "Ga", "Ga", "Ga", "Ga", "Ga", "Ga", "Nb", "Nb", "Nb", "Nb", "Ga", "Ga", "Ga", "Ga", "Ga", "Ga", "Ga", "Ga"], "cartesian_positions_angstrom": [[-8.722, -2.49, -15.486], [-4.718, 1.013, -15.458], [-5.714, 6.234, -15.479], [-9.759, 2.794, -15.462], [-6.727, -0.738, -15.457], [-7.711, 4.49, -15.449], [-3.716, 7.969, -15.443], [-2.72, 2.765, -15.447], [-7.2, 1.875, -14.262], [-4.216, -1.55, -14.092], [-9.206, 0.094, -14.089], [-6.224, -3.374, -14.122], [-5.265, 3.683, -14.036], [-3.209, 5.386, -13.994], [-2.204, 0.199, -13.92], [-8.246, -5.085, -13.844], [-8.689, -2.447, -12.9], [-9.526, 2.625, -12.888], [-4.789, 1.09, -12.866], [-5.715, 6.314, -12.903], [-3.634, 8.039, -12.602], [-2.927, 3.0, -12.568], [-6.607, -0.843, -12.492], [-7.788, 4.649, -12.441], [-7.168, 1.854, -11.764], [-4.196, -1.82, -11.491], [-9.077, -0.113, -11.29], [-6.306, -3.33, -11.235], [-5.37, 3.862, -11.224], [-3.731, 5.974, -10.985], [-0.705, 0.35, -10.856], [-0.986, 2.835, -10.81], [-3.256, 0.333, -10.794], [-8.148, 0.026, -8.78], [-5.974, 3.542, -8.759], [-6.084, -3.422, -8.67], [-4.026, 6.916, -8.641], [-1.984, 3.463, -8.616], [-0.07, 0.009, -8.527], [-4.006, 0.085, -8.476], [-6.097, 1.215, -7.884], [-8.025, 4.654, -7.857], [-4.032, -2.3, -7.838], [-8.066, -2.261, -7.794], [-2.045, 8.108, -7.785], [-4.001, 4.62, -7.765], [-2.002, 1.214, -7.666], [-8.027, -2.317, -5.325], [-2.007, 8.11, -5.325], [-6.02, 1.158, -5.325], [-8.027, 4.634, -5.325], [-2.007, 1.158, -5.325], [-4.013, 4.634, -5.325], [-4.013, -2.317, -5.325], [-6.02, -1.158, -4.506], [-8.027, 2.317, -4.506], [-4.013, 2.317, -4.506], [-6.02, 5.793, -4.506], [-8.027, -4.634, -4.506], [-2.007, 5.793, -4.506], [-2.007, -1.158, -4.506], [-6.02, -1.158, -2.048], [-8.027, 2.317, -2.048], [-4.013, 2.317, -2.048], [-6.02, 5.793, -2.048], [-8.027, -4.634, -2.048], [-2.007, 5.793, -2.048], [-2.007, -1.158, -2.048], [-4.013, 0.0, -1.229], [-6.02, 3.476, -1.229], [-2.007, 3.476, -1.229], [-4.013, 6.951, -1.229], [-6.02, -3.476, -1.229], [-8.027, 0.0, -1.229], [-2.007, 10.427, -1.229], [-4.013, 0.0, 1.229], [-6.02, 3.476, 1.229], [-2.007, 3.476, 1.229], [-4.013, 6.951, 1.229], [-6.02, -3.476, 1.229], [-8.027, 0.0, 1.229], [0.0, 0.0, 1.229], [-2.007, 1.158, 2.048], [-4.013, 4.634, 2.048], [-8.027, -2.317, 2.048], [-2.007, 8.11, 2.048], [-4.013, -2.317, 2.048], [-6.02, 1.158, 2.048], [-8.027, 4.634, 2.048], [-2.007, 1.158, 4.506], [-4.013, 4.634, 4.506], [-8.027, -2.317, 4.506], [-2.007, 8.11, 4.506], [-4.013, -2.317, 4.506], [-6.02, 1.158, 4.506], [-8.027, 4.634, 4.506], [-8.027, -4.634, 5.325], [-2.007, 5.793, 5.325], [-6.02, -1.158, 5.325], [-8.027, 2.317, 5.325], [-2.007, -1.158, 5.325], [-4.013, 2.317, 5.325], [-6.02, 5.793, 5.325], [-6.005, 5.774, 7.705], [-5.998, -1.185, 7.758], [-8.05, 2.252, 7.752], [-8.016, -4.618, 7.774], [-2.027, 5.788, 7.822], [-2.1, -1.121, 7.876], [-4.015, 2.315, 7.89], [-6.086, 3.48, 8.526], [-10.031, 3.487, 8.52], [-5.956, -3.507, 8.578], [-8.0, -0.092, 8.61], [-4.055, 6.963, 8.654], [-1.954, 3.498, 8.737], [-4.144, 0.024, 8.82], [-5.022, -4.074, 10.822], [-9.316, 3.867, 10.816], [-6.786, 3.874, 10.837], [-7.88, -0.804, 11.014], [-4.283, 7.051, 11.199], [-1.477, 3.852, 11.262], [-5.176, -0.047, 11.287], [-2.324, 8.705, 11.529], [-3.291, 1.917, 11.781], [-2.734, -0.834, 12.433], [-7.152, -3.911, 12.452], [-3.975, 4.647, 12.445], [-7.917, 1.202, 12.649], [-0.929, 1.083, 12.846], [-1.867, 6.276, 12.89], [-4.861, -2.414, 12.815], [-5.682, 2.638, 12.89], [-6.398, 5.365, 13.851], [-8.378, 3.708, 13.934], [-7.39, -1.514, 13.936], [-4.37, 7.088, 14.088], [-1.392, 3.696, 14.118], [-5.342, 0.114, 14.06], [-2.355, 8.874, 14.122], [-3.343, 1.88, 14.263], [-6.886, -4.165, 15.383], [-3.844, 4.507, 15.432], [-7.865, 1.033, 15.446], [-2.858, -0.729, 15.436], [-0.85, 1.022, 15.44], [-5.888, 2.812, 15.46], [-1.856, 6.262, 15.469], [-4.861, -2.467, 15.424], [-5.365, 0.155, 16.723], [-1.342, 3.645, 16.762], [-6.374, 5.386, 16.64], [-2.344, 8.855, 16.767], [-3.36, 1.901, 16.827], [-7.361, -1.576, 16.68], [-4.368, 7.117, 16.746], [-8.369, 3.642, 16.685], [-7.87, 1.037, 18.074], [-3.874, 4.531, 18.067], [-6.866, -4.189, 18.037], [-2.856, -0.708, 18.074], [-4.867, -2.444, 18.092], [-0.852, 1.034, 18.103], [-5.854, 2.764, 18.111], [-1.858, 6.255, 18.115], [-7.367, -1.581, 19.393], [-3.358, 1.904, 19.464], [-8.372, 3.642, 19.424], [-4.363, 7.122, 19.416], [-5.364, 0.164, 19.382], [-1.347, 3.64, 19.439], [-6.376, 5.385, 19.377], [-2.348, 8.855, 19.461], [-1.842, 6.242, 20.772], [-5.889, 2.803, 20.766], [-0.841, 1.022, 20.769], [-4.875, -2.434, 20.751], [-6.875, -4.175, 20.706], [-2.861, -0.707, 20.734], [-7.863, 1.025, 20.726], [-3.864, 4.521, 20.724], [-1.34, 3.637, 22.144], [-5.371, 0.176, 22.018], [-2.347, 8.861, 22.178], [-6.372, 5.391, 22.063], [-7.37, -1.575, 22.086], [-3.343, 1.908, 22.129], [-8.38, 3.652, 22.182], [-4.349, 7.123, 22.095]]}}, {"contact_face": "(101)", "contact_strains_percent": [-0.7, -6.4], "area_angstrom2": 83.7, "formula": "Ga57Ge98Nb15", "electron_barrier_eV": 0.76, "hole_barrier_eV": -0.11, "interface_energy_J_per_m2": 1.07, "k_mesh": [4, 2, 1], "largest_force_eV_per_angstrom": 0.101, "relaxation_settled": true, "thickest_mixed_layer_angstrom": 0.1, "contact_atoms": 72, "contact_atoms_over_3.6_angstrom_from_the_semiconductors": 50, "structure_from_the_learned_potential": {"lattice_angstrom": [[0.0, 6.951, 0.0], [-12.04, 0.0, 0.0], [-5.148, 2.792, 40.757]], "species": ["Nb", "Nb", "Nb", "Nb", "Nb", "Ga", "Ga", "Ga", "Ga", "Ga", "Ga", "Ga", "Ga", "Ga", "Ga", "Ge", "Ga", "Ga", "Ga", "Ge", "Ge", "Ge", "Ge", "Ge", "Ge", "Ge", "Ge", "Ge", "Ge", "Ge", "Ge", "Ge", "Ge", "Ge", "Ge", "Ge", "Ge", "Ge", "Ge", "Ge", "Ge", "Ge", "Ge", "Ge", "Ge", "Ge", "Ge", "Ge", "Ge", "Ge", "Ge", "Ge", "Ge", "Ge", "Ge", "Ge", "Ge", "Ge", "Ge", "Ge", "Ge", "Ge", "Ge", "Ge", "Ge", "Ge", "Ge", "Ge", "Ge", "Ge", "Ge", "Ge", "Ge", "Ge", "Ge", "Ge", "Ge", "Ge", "Ge", "Ge", "Ge", "Ge", "Ge", "Ge", "Ge", "Ge", "Ge", "Ge", "Ge", "Ge", "Ge", "Ge", "Ge", "Ge", "Ge", "Ge", "Ge", "Ge", "Ge", "Ge", "Ge", "Ge", "Ge", "Ge", "Ge", "Ge", "Ge", "Ge", "Ge", "Ge", "Ge", "Ge", "Ge", "Ge", "Ge", "Ga", "Ga", "Ga", "Ga", "Ge", "Ga", "Ga", "Ga", "Ga", "Ga", "Ga", "Ga", "Ga", "Ga", "Ga", "Nb", "Nb", "Nb", "Nb", "Nb", "Ga", "Ga", "Ga", "Ga", "Ga", "Ga", "Ga", "Ga", "Ga", "Ga", "Ga", "Ga", "Ga", "Ga", "Ga", "Nb", "Nb", "Nb", "Nb", "Nb", "Ga", "Ga", "Ga", "Ga", "Ga", "Ga", "Ga", "Ga", "Ga", "Ga", "Ga", "Ga", "Ga", "Ga", "Ga"], "cartesian_positions_angstrom": [[-5.389, 6.554, -16.87], [-7.764, 3.791, -16.799], [-3.001, 2.394, -16.821], [-0.545, 5.206, -16.671], [-10.166, 1.046, -16.536], [-5.678, 2.202, -16.005], [-3.34, 4.971, -15.982], [-0.926, 0.821, -15.871], [-10.401, 3.675, -15.826], [-8.094, 6.305, -15.759], [-3.59, 0.467, -14.877], [-1.304, 3.319, -14.815], [-5.991, 4.624, -14.798], [-10.619, 6.029, -14.586], [-8.192, 2.138, -14.583], [-6.145, 0.294, -14.259], [-3.894, 3.093, -14.232], [-1.62, 5.864, -14.175], [-11.209, 1.772, -14.157], [-10.1, 5.788, -12.085], [-6.055, 5.832, -12.093], [-8.079, 2.319, -12.074], [-11.953, 2.275, -11.866], [-3.97, 2.346, -11.911], [-1.928, 5.795, -11.78], [-8.086, 6.958, -11.185], [-6.055, 3.47, -11.178], [-4.02, 6.937, -11.129], [-9.99, 3.519, -11.092], [-1.952, 3.453, -11.035], [-11.974, 6.938, -10.956], [-8.036, 6.945, -8.683], [-6.035, 3.479, -8.677], [-10.012, 3.495, -8.618], [-4.033, 6.942, -8.644], [-1.982, 3.457, -8.577], [-12.016, 6.952, -8.523], [-6.037, 1.161, -7.814], [-4.021, 4.62, -7.805], [-8.013, 4.649, -7.793], [-10.004, 1.175, -7.782], [-2.02, 1.138, -7.777], [-12.02, 4.624, -7.765], [-6.02, 1.158, -5.325], [-8.027, 4.634, -5.325], [-2.007, 1.158, -5.325], [-4.013, 4.634, -5.325], [-10.033, 1.158, -5.325], [0.0, 4.634, -5.325], [-4.013, 2.317, -4.506], [-6.02, 5.793, -4.506], [0.0, 2.317, -4.506], [-2.007, 5.793, -4.506], [-8.027, 2.317, -4.506], [-10.033, 5.793, -4.506], [-4.013, 2.317, -2.048], [-6.02, 5.793, -2.048], [0.0, 2.317, -2.048], [-2.007, 5.793, -2.048], [-8.027, 2.317, -2.048], [-10.033, 5.793, -2.048], [-2.007, 3.476, -1.229], [-4.013, 6.951, -1.229], [-10.033, 3.476, -1.229], [0.0, 6.951, -1.229], [-6.02, 3.476, -1.229], [-8.027, 6.951, -1.229], [-2.007, 3.476, 1.229], [-4.013, 6.951, 1.229], [-10.033, 3.476, 1.229], [0.0, 6.951, 1.229], [-6.02, 3.476, 1.229], [-8.027, 6.951, 1.229], [0.0, 4.634, 2.048], [-2.007, 1.158, 2.048], [-8.027, 4.634, 2.048], [-10.033, 1.158, 2.048], [-4.013, 4.634, 2.048], [-6.02, 1.158, 2.048], [0.0, 4.634, 4.506], [-2.007, 1.158, 4.506], [-8.027, 4.634, 4.506], [-10.033, 1.158, 4.506], [-4.013, 4.634, 4.506], [-6.02, 1.158, 4.506], [-10.033, 5.793, 5.325], [0.0, 2.317, 5.325], [-6.02, 5.793, 5.325], [-8.027, 2.317, 5.325], [-2.007, 5.793, 5.325], [-4.013, 2.317, 5.325], [-4.006, 2.331, 7.762], [-6.046, 5.803, 7.768], [-8.05, 2.307, 7.778], [-2.005, 5.819, 7.804], [-10.041, 5.782, 7.805], [-12.021, 2.32, 7.816], [-6.033, 3.47, 8.523], [-4.052, 0.023, 8.582], [-2.007, 3.491, 8.605], [-8.042, 6.95, 8.635], [-12.024, 6.953, 8.688], [-10.015, 3.476, 8.69], [-6.067, 3.487, 10.95], [-2.04, 3.502, 11.067], [-4.104, 0.042, 11.042], [-8.044, 6.931, 11.113], [-12.037, 6.944, 11.193], [-9.98, 3.458, 11.195], [-4.106, 4.66, 11.802], [-2.079, 1.162, 11.854], [-0.015, 4.567, 12.003], [-6.117, 1.253, 11.99], [-7.934, 4.639, 12.054], [-9.996, 1.108, 12.158], [-4.497, 4.872, 14.189], [-7.034, 2.033, 14.213], [-2.201, 0.781, 14.239], [0.039, 3.605, 14.281], [-9.723, 6.322, 14.261], [-7.486, 4.7, 14.581], [-9.958, 1.989, 14.757], [-4.782, 0.476, 14.77], [-0.257, 6.182, 14.942], [-2.518, 3.341, 14.961], [-7.739, 0.175, 15.878], [-5.216, 3.002, 15.902], [-2.812, 5.818, 16.023], [-0.438, 1.684, 16.036], [-10.103, 4.425, 16.0], [-5.588, 5.593, 16.688], [-7.976, 2.821, 16.652], [-3.156, 1.434, 16.863], [-10.392, 0.086, 16.875], [-0.739, 4.249, 16.924], [-10.69, 2.6, 17.768], [-8.287, 5.369, 17.686], [-3.503, 3.965, 17.731], [-1.069, 6.77, 17.786], [-5.902, 1.179, 17.643], [-1.406, 2.362, 18.646], [-10.984, 5.163, 18.631], [-6.202, 3.76, 18.522], [-3.84, 6.523, 18.596], [-8.55, 1.018, 18.553], [-11.328, 0.767, 19.543], [-8.886, 3.563, 19.512], [-4.136, 2.138, 19.51], [-1.716, 4.935, 19.536], [-6.504, 6.333, 19.491], [-9.213, 6.127, 20.378], [-6.812, 1.954, 20.404], [-2.068, 0.518, 20.438], [-11.667, 3.319, 20.406], [-4.453, 4.7, 20.426], [-9.57, 1.713, 21.274], [-7.143, 4.507, 21.31], [-2.385, 3.092, 21.308], [-12.026, 5.853, 21.315], [-4.757, 0.322, 21.339], [-0.326, 1.508, 22.214], [-9.903, 4.282, 22.163], [-5.051, 2.903, 22.31], [-2.709, 5.628, 22.284], [-7.446, 0.116, 22.217], [-10.225, 6.835, 23.011], [-7.791, 2.67, 23.064], [-2.972, 1.302, 23.154], [-0.618, 4.009, 23.151], [-5.359, 5.472, 23.172]]}, "structure_relaxed_in_r2scan": {"lattice_angstrom": [[0.0, 6.951, 0.0], [-12.04, 0.0, 0.0], [-5.169, 2.905, 40.728]], "species": ["Nb", "Nb", "Nb", "Nb", "Nb", "Ga", "Ga", "Ga", "Ga", "Ga", "Ga", "Ga", "Ga", "Ga", "Ga", "Ge", "Ga", "Ga", "Ga", "Ge", "Ge", "Ge", "Ge", "Ge", "Ge", "Ge", "Ge", "Ge", "Ge", "Ge", "Ge", "Ge", "Ge", "Ge", "Ge", "Ge", "Ge", "Ge", "Ge", "Ge", "Ge", "Ge", "Ge", "Ge", "Ge", "Ge", "Ge", "Ge", "Ge", "Ge", "Ge", "Ge", "Ge", "Ge", "Ge", "Ge", "Ge", "Ge", "Ge", "Ge", "Ge", "Ge", "Ge", "Ge", "Ge", "Ge", "Ge", "Ge", "Ge", "Ge", "Ge", "Ge", "Ge", "Ge", "Ge", "Ge", "Ge", "Ge", "Ge", "Ge", "Ge", "Ge", "Ge", "Ge", "Ge", "Ge", "Ge", "Ge", "Ge", "Ge", "Ge", "Ge", "Ge", "Ge", "Ge", "Ge", "Ge", "Ge", "Ge", "Ge", "Ge", "Ge", "Ge", "Ge", "Ge", "Ge", "Ge", "Ge", "Ge", "Ge", "Ge", "Ge", "Ge", "Ge", "Ge", "Ga", "Ga", "Ga", "Ga", "Ge", "Ga", "Ga", "Ga", "Ga", "Ga", "Ga", "Ga", "Ga", "Ga", "Ga", "Nb", "Nb", "Nb", "Nb", "Nb", "Ga", "Ga", "Ga", "Ga", "Ga", "Ga", "Ga", "Ga", "Ga", "Ga", "Ga", "Ga", "Ga", "Ga", "Ga", "Nb", "Nb", "Nb", "Nb", "Nb", "Ga", "Ga", "Ga", "Ga", "Ga", "Ga", "Ga", "Ga", "Ga", "Ga", "Ga", "Ga", "Ga", "Ga", "Ga"], "cartesian_positions_angstrom": [[-5.386, 6.487, -16.865], [-7.771, 3.72, -16.816], [-3.016, 2.331, -16.823], [-0.525, 5.142, -16.658], [-10.189, 0.982, -16.523], [-5.696, 2.125, -15.982], [-3.346, 4.931, -15.948], [-0.944, 0.784, -15.832], [-10.362, 3.667, -15.806], [-8.107, 6.247, -15.724], [-3.64, 0.443, -14.857], [-1.325, 3.286, -14.834], [-5.948, 4.612, -14.837], [-10.634, 6.009, -14.529], [-8.215, 2.159, -14.546], [-6.167, 0.255, -14.228], [-3.901, 3.078, -14.201], [-1.628, 5.844, -14.168], [-11.242, 1.772, -14.139], [-10.111, 5.802, -12.036], [-6.051, 5.89, -12.016], [-8.091, 2.355, -12.038], [-11.954, 2.287, -11.831], [-3.973, 2.392, -11.87], [-1.943, 5.811, -11.775], [-8.101, 6.984, -11.156], [-6.06, 3.499, -11.167], [-4.012, 6.978, -11.102], [-10.005, 3.533, -11.057], [-1.947, 3.473, -11.021], [-11.992, 6.946, -10.946], [-8.046, 6.967, -8.664], [-6.038, 3.504, -8.666], [-10.016, 3.514, -8.599], [-4.024, 6.965, -8.627], [-1.981, 3.48, -8.571], [-12.028, 6.968, -8.518], [-6.037, 1.172, -7.817], [-4.019, 4.636, -7.807], [-8.016, 4.661, -7.788], [-10.016, 1.187, -7.78], [-2.019, 1.158, -7.774], [-12.025, 4.637, -7.763], [-6.02, 1.158, -5.325], [-8.027, 4.634, -5.325], [-2.007, 1.158, -5.325], [-4.013, 4.634, -5.325], [-10.033, 1.158, -5.325], [0.0, 4.634, -5.325], [-4.013, 2.317, -4.506], [-6.02, 5.793, -4.506], [0.0, 2.317, -4.506], [-2.007, 5.793, -4.506], [-8.027, 2.317, -4.506], [-10.033, 5.793, -4.506], [-4.013, 2.317, -2.048], [-6.02, 5.793, -2.048], [0.0, 2.317, -2.048], [-2.007, 5.793, -2.048], [-8.027, 2.317, -2.048], [-10.033, 5.793, -2.048], [-2.007, 3.476, -1.229], [-4.013, 6.951, -1.229], [-10.033, 3.476, -1.229], [0.0, 6.951, -1.229], [-6.02, 3.476, -1.229], [-8.027, 6.951, -1.229], [-2.007, 3.476, 1.229], [-4.013, 6.951, 1.229], [-10.033, 3.476, 1.229], [0.0, 6.951, 1.229], [-6.02, 3.476, 1.229], [-8.027, 6.951, 1.229], [0.0, 4.634, 2.048], [-2.007, 1.158, 2.048], [-8.027, 4.634, 2.048], [-10.033, 1.158, 2.048], [-4.013, 4.634, 2.048], [-6.02, 1.158, 2.048], [0.0, 4.634, 4.506], [-2.007, 1.158, 4.506], [-8.027, 4.634, 4.506], [-10.033, 1.158, 4.506], [-4.013, 4.634, 4.506], [-6.02, 1.158, 4.506], [-10.033, 5.793, 5.325], [0.0, 2.317, 5.325], [-6.02, 5.793, 5.325], [-8.027, 2.317, 5.325], [-2.007, 5.793, 5.325], [-4.013, 2.317, 5.325], [-4.008, 2.317, 7.758], [-6.039, 5.794, 7.765], [-8.046, 2.295, 7.776], [-2.015, 5.803, 7.806], [-10.05, 5.768, 7.801], [-12.028, 2.306, 7.817], [-6.03, 3.459, 8.511], [-4.053, 0.01, 8.585], [-2.016, 3.469, 8.596], [-8.046, 6.925, 8.604], [-12.035, 6.93, 8.671], [-10.014, 3.45, 8.679], [-6.054, 3.478, 10.933], [-2.056, 3.461, 11.049], [-4.109, 0.026, 11.043], [-8.055, 6.895, 11.067], [-12.059, 6.884, 11.17], [-9.978, 3.426, 11.185], [-4.105, 4.64, 11.8], [-2.084, 1.128, 11.85], [-0.03, 4.498, 11.962], [-6.142, 1.223, 11.916], [-7.934, 4.607, 12.011], [-10.012, 1.038, 12.08], [-4.487, 4.857, 14.185], [-6.935, 1.992, 14.192], [-2.211, 0.75, 14.237], [0.048, 3.62, 14.27], [-9.764, 6.32, 14.243], [-7.484, 4.685, 14.568], [-9.952, 1.968, 14.794], [-4.742, 0.453, 14.849], [-0.251, 6.177, 14.95], [-2.521, 3.319, 14.985], [-7.738, 0.151, 15.882], [-5.192, 3.006, 15.898], [-2.797, 5.823, 15.996], [-0.421, 1.681, 16.019], [-10.073, 4.423, 16.016], [-5.568, 5.621, 16.736], [-7.953, 2.825, 16.632], [-3.13, 1.445, 16.898], [-10.36, 0.098, 16.882], [-0.7, 4.252, 16.918], [-10.688, 2.614, 17.773], [-8.276, 5.378, 17.71], [-3.486, 3.994, 17.73], [-1.058, 6.789, 17.769], [-5.882, 1.207, 17.673], [-1.395, 2.392, 18.647], [-10.996, 5.203, 18.641], [-6.203, 3.775, 18.52], [-3.827, 6.547, 18.608], [-8.556, 1.047, 18.564], [-11.34, 0.787, 19.549], [-8.906, 3.575, 19.528], [-4.14, 2.172, 19.53], [-1.716, 4.97, 19.53], [-6.522, 6.348, 19.515], [-9.222, 6.14, 20.371], [-6.815, 1.97, 20.403], [-2.056, 0.555, 20.433], [-11.662, 3.345, 20.393], [-4.45, 4.726, 20.406], [-9.564, 1.725, 21.267], [-7.132, 4.527, 21.291], [-2.363, 3.13, 21.267], [-12.011, 5.875, 21.309], [-4.745, 0.345, 21.293], [-0.316, 1.538, 22.194], [-9.9, 4.295, 22.138], [-5.064, 2.945, 22.3], [-2.715, 5.652, 22.252], [-7.45, 0.145, 22.202], [-10.236, 6.863, 23.001], [-7.792, 2.698, 23.063], [-2.97, 1.341, 23.102], [-0.638, 4.037, 23.147], [-5.376, 5.508, 23.164]]}}, {"contact_face": "(101)", "contact_strains_percent": [3.8, -6.8], "area_angstrom2": 69.7, "formula": "Ga46Ge79Nb12", "electron_barrier_eV": 0.79, "hole_barrier_eV": -0.13, "interface_energy_J_per_m2": 1.08, "k_mesh": [4, 4, 1], "largest_force_eV_per_angstrom": 0.093, "relaxation_settled": true, "thickest_mixed_layer_angstrom": 0.0, "contact_atoms": 58, "contact_atoms_over_3.6_angstrom_from_the_semiconductors": 46, "structure_from_the_learned_potential": {"lattice_angstrom": [[0.0, 6.951, 0.0], [-10.033, -3.476, 0.0], [1.136, -2.165, 40.313]], "species": ["Nb", "Nb", "Nb", "Nb", "Ga", "Ga", "Ga", "Ga", "Ga", "Ga", "Ga", "Ga", "Ga", "Ga", "Ga", "Ge", "Ge", "Ga", "Ge", "Ge", "Ge", "Ge", "Ge", "Ge", "Ge", "Ge", "Ge", "Ge", "Ge", "Ge", "Ge", "Ge", "Ge", "Ge", "Ge", "Ge", "Ge", "Ge", "Ge", "Ge", "Ge", "Ge", "Ge", "Ge", "Ge", "Ge", "Ge", "Ge", "Ge", "Ge", "Ge", "Ge", "Ge", "Ge", "Ge", "Ge", "Ge", "Ge", "Ge", "Ge", "Ge", "Ge", "Ge", "Ge", "Ge", "Ge", "Ge", "Ge", "Ge", "Ge", "Ge", "Ge", "Ge", "Ge", "Ge", "Ge", "Ge", "Ge", "Ge", "Ge", "Ge", "Ge", "Ge", "Ge", "Ge", "Ge", "Ge", "Ge", "Ge", "Ge", "Ge", "Ge", "Ge", "Ge", "Ge", "Ga", "Ga", "Ga", "Ga", "Ga", "Ga", "Ga", "Ga", "Ga", "Ga", "Nb", "Nb", "Nb", "Nb", "Ga", "Ga", "Ga", "Ga", "Ga", "Ga", "Ga", "Ga", "Ga", "Ga", "Ga", "Ga", "Nb", "Nb", "Nb", "Nb", "Ga", "Ga", "Ga", "Ga", "Ga", "Ga", "Ga", "Ga", "Ga", "Ga", "Ga", "Ga"], "cartesian_positions_angstrom": [[-7.15, 2.925, -16.747], [-9.619, 0.317, -16.69], [-4.597, -1.407, -16.588], [-2.089, 1.211, -16.47], [-5.102, 1.159, -15.804], [-7.516, -1.422, -15.815], [-2.324, 3.847, -15.713], [-10.068, 2.841, -15.687], [-5.305, 3.588, -14.805], [-7.884, 1.042, -14.627], [-2.594, -0.751, -14.511], [-0.065, 2.147, -14.507], [-8.066, 3.61, -14.176], [-5.634, -0.754, -14.125], [-3.25, 1.916, -14.123], [-2.076, 5.826, -12.039], [-10.051, -1.201, -12.006], [-8.048, 2.298, -12.026], [-3.913, 2.293, -11.804], [-5.972, -1.139, -11.766], [-6.016, 3.426, -11.151], [-0.031, 6.918, -11.159], [-8.059, -0.008, -11.15], [-1.937, 3.535, -11.089], [-3.97, -0.006, -10.929], [-0.016, 6.947, -8.675], [-6.013, 3.46, -8.66], [-8.045, -0.012, -8.664], [-1.985, 3.505, -8.614], [-3.998, 0.004, -8.505], [-8.032, -2.331, -7.814], [-6.046, 1.155, -7.788], [-10.018, 1.176, -7.784], [-4.016, 4.616, -7.776], [-1.979, 1.18, -7.776], [-8.027, -2.317, -5.325], [-4.013, 4.634, -5.325], [-6.02, 1.158, -5.325], [0.0, 4.634, -5.325], [-2.007, 1.158, -5.325], [-6.02, -1.158, -4.506], [-2.007, 5.793, -4.506], [-4.013, 2.317, -4.506], [-8.027, 2.317, -4.506], [0.0, 2.317, -4.506], [-6.02, -1.158, -2.048], [-2.007, 5.793, -2.048], [-4.013, 2.317, -2.048], [-8.027, 2.317, -2.048], [0.0, 2.317, -2.048], [-4.013, 0.0, -1.229], [0.0, 6.951, -1.229], [-2.007, 3.476, -1.229], [-6.02, 3.476, -1.229], [-8.027, 0.0, -1.229], [-4.013, 0.0, 1.229], [0.0, 6.951, 1.229], [-2.007, 3.476, 1.229], [-6.02, 3.476, 1.229], [-8.027, 0.0, 1.229], [-2.007, 1.158, 2.048], [-8.027, -2.317, 2.048], [0.0, 4.634, 2.048], [-4.013, 4.634, 2.048], [-6.02, 1.158, 2.048], [-2.007, 1.158, 4.506], [-8.027, -2.317, 4.506], [0.0, 4.634, 4.506], [-4.013, 4.634, 4.506], [-6.02, 1.158, 4.506], [0.0, 2.317, 5.325], [-6.02, -1.158, 5.325], [-8.027, 2.317, 5.325], [-2.007, 5.793, 5.325], [-4.013, 2.317, 5.325], [-1.995, 5.796, 7.784], [-3.999, 2.345, 7.782], [-8.034, 2.288, 7.781], [-6.055, -1.176, 7.789], [-10.026, -1.142, 7.804], [-4.034, 0.008, 8.507], [-10.016, 3.483, 8.598], [-6.04, 3.442, 8.605], [-1.991, 3.495, 8.672], [-8.029, -0.001, 8.7], [-4.058, 0.024, 10.929], [-9.996, 3.48, 11.052], [-6.072, 3.407, 11.073], [-1.98, 3.522, 11.172], [-8.013, 0.005, 11.212], [-4.095, 4.67, 11.774], [-2.026, 1.119, 11.784], [-8.022, -2.338, 12.012], [-10.007, 1.244, 12.069], [-5.962, 1.109, 12.069], [-4.785, 4.831, 14.089], [-2.34, 0.741, 14.135], [-7.796, -2.579, 14.478], [-9.982, 1.717, 14.535], [-5.491, 0.507, 14.508], [-2.895, 3.182, 14.844], [-0.3, 1.137, 15.602], [-8.071, 0.192, 15.66], [-2.802, 5.581, 15.663], [-5.683, 2.836, 15.68], [-5.973, -1.487, 16.424], [-3.475, 1.117, 16.542], [-8.414, 2.795, 16.605], [-0.884, 3.677, 16.633], [-6.271, 1.019, 17.458], [-3.748, 3.639, 17.455], [-8.728, -1.587, 17.457], [-1.12, 6.244, 17.473], [-9.021, 0.945, 18.336], [-6.529, 3.633, 18.299], [-1.515, 1.792, 18.29], [-4.04, -0.769, 18.247], [-6.84, -0.765, 19.255], [-4.361, 1.842, 19.201], [-9.333, 3.574, 19.242], [-1.844, 4.437, 19.201], [-4.674, 4.424, 20.105], [-2.203, 0.045, 20.122], [-7.196, 1.81, 20.114], [-9.739, -0.832, 20.141], [-5.013, 0.042, 21.01], [-2.535, 2.629, 21.001], [-7.588, 4.345, 21.026], [-0.05, 5.227, 20.993], [-7.926, 0.033, 21.911], [-5.347, 2.642, 21.913], [-0.382, 0.838, 21.966], [-2.837, 5.232, 21.985], [-5.71, -1.758, 22.716], [-3.128, 0.868, 22.81], [-8.218, 2.541, 22.818], [-0.655, 3.465, 22.793]]}, "structure_relaxed_in_r2scan": {"lattice_angstrom": [[0.0, 6.951, 0.0], [-10.033, -3.476, 0.0], [1.049, -2.116, 40.284]], "species": ["Nb", "Nb", "Nb", "Nb", "Ga", "Ga", "Ga", "Ga", "Ga", "Ga", "Ga", "Ga", "Ga", "Ga", "Ga", "Ge", "Ge", "Ga", "Ge", "Ge", "Ge", "Ge", "Ge", "Ge", "Ge", "Ge", "Ge", "Ge", "Ge", "Ge", "Ge", "Ge", "Ge", "Ge", "Ge", "Ge", "Ge", "Ge", "Ge", "Ge", "Ge", "Ge", "Ge", "Ge", "Ge", "Ge", "Ge", "Ge", "Ge", "Ge", "Ge", "Ge", "Ge", "Ge", "Ge", "Ge", "Ge", "Ge", "Ge", "Ge", "Ge", "Ge", "Ge", "Ge", "Ge", "Ge", "Ge", "Ge", "Ge", "Ge", "Ge", "Ge", "Ge", "Ge", "Ge", "Ge", "Ge", "Ge", "Ge", "Ge", "Ge", "Ge", "Ge", "Ge", "Ge", "Ge", "Ge", "Ge", "Ge", "Ge", "Ge", "Ge", "Ge", "Ge", "Ge", "Ga", "Ga", "Ga", "Ga", "Ga", "Ga", "Ga", "Ga", "Ga", "Ga", "Nb", "Nb", "Nb", "Nb", "Ga", "Ga", "Ga", "Ga", "Ga", "Ga", "Ga", "Ga", "Ga", "Ga", "Ga", "Ga", "Nb", "Nb", "Nb", "Nb", "Ga", "Ga", "Ga", "Ga", "Ga", "Ga", "Ga", "Ga", "Ga", "Ga", "Ga", "Ga"], "cartesian_positions_angstrom": [[-7.104, 2.903, -16.734], [-9.627, 0.304, -16.691], [-4.562, -1.429, -16.569], [-2.108, 1.19, -16.449], [-5.08, 1.17, -15.767], [-7.553, -1.455, -15.778], [-2.322, 3.87, -15.708], [-10.075, 2.842, -15.633], [-5.296, 3.62, -14.767], [-7.813, 1.014, -14.59], [-2.634, -0.721, -14.451], [-0.131, 2.256, -14.469], [-8.022, 3.567, -14.147], [-5.699, -0.695, -14.12], [-3.225, 1.944, -14.096], [-2.104, 5.826, -11.996], [-10.076, -1.177, -11.967], [-8.066, 2.297, -11.971], [-3.939, 2.279, -11.788], [-5.999, -1.17, -11.765], [-6.033, 3.416, -11.121], [-0.059, 6.927, -11.158], [-8.069, -0.014, -11.133], [-1.978, 3.532, -11.071], [-4.013, -0.02, -10.927], [-0.028, 6.957, -8.669], [-6.017, 3.464, -8.636], [-8.05, -0.009, -8.649], [-1.994, 3.511, -8.603], [-4.016, 0.008, -8.505], [-8.041, -2.329, -7.817], [-6.055, 1.157, -7.783], [-10.026, 1.179, -7.789], [-4.026, 4.62, -7.776], [-1.997, 1.183, -7.781], [-8.027, -2.317, -5.325], [-4.013, 4.634, -5.325], [-6.02, 1.158, -5.325], [0.0, 4.634, -5.325], [-2.007, 1.158, -5.325], [-6.02, -1.158, -4.506], [-2.007, 5.793, -4.506], [-4.013, 2.317, -4.506], [-8.027, 2.317, -4.506], [0.0, 2.317, -4.506], [-6.02, -1.158, -2.048], [-2.007, 5.793, -2.048], [-4.013, 2.317, -2.048], [-8.027, 2.317, -2.048], [0.0, 2.317, -2.048], [-4.013, 0.0, -1.229], [0.0, 6.951, -1.229], [-2.007, 3.476, -1.229], [-6.02, 3.476, -1.229], [-8.027, 0.0, -1.229], [-4.013, 0.0, 1.229], [0.0, 6.951, 1.229], [-2.007, 3.476, 1.229], [-6.02, 3.476, 1.229], [-8.027, 0.0, 1.229], [-2.007, 1.158, 2.048], [-8.027, -2.317, 2.048], [0.0, 4.634, 2.048], [-4.013, 4.634, 2.048], [-6.02, 1.158, 2.048], [-2.007, 1.158, 4.506], [-8.027, -2.317, 4.506], [0.0, 4.634, 4.506], [-4.013, 4.634, 4.506], [-6.02, 1.158, 4.506], [0.0, 2.317, 5.325], [-6.02, -1.158, 5.325], [-8.027, 2.317, 5.325], [-2.007, 5.793, 5.325], [-4.013, 2.317, 5.325], [-1.981, 5.803, 7.781], [-3.988, 2.347, 7.782], [-8.027, 2.296, 7.783], [-6.037, -1.171, 7.799], [-10.018, -1.136, 7.807], [-4.009, 0.01, 8.509], [-10.005, 3.489, 8.597], [-6.027, 3.437, 8.595], [-1.984, 3.502, 8.656], [-8.02, -0.0, 8.693], [-4.024, 0.062, 10.928], [-9.989, 3.497, 11.052], [-6.044, 3.43, 11.06], [-1.974, 3.549, 11.153], [-8.002, 0.016, 11.207], [-4.074, 4.711, 11.753], [-1.997, 1.167, 11.78], [-7.997, -2.341, 11.993], [-10.0, 1.253, 12.047], [-5.947, 1.12, 12.022], [-4.812, 4.871, 14.05], [-2.197, 0.828, 14.156], [-7.676, -2.638, 14.447], [-9.917, 1.728, 14.498], [-5.535, 0.496, 14.455], [-3.072, 3.149, 14.757], [-0.169, 1.057, 15.547], [-8.084, 0.14, 15.628], [-2.724, 5.524, 15.632], [-5.658, 2.778, 15.687], [-5.935, -1.516, 16.409], [-3.508, 1.03, 16.52], [-8.374, 2.789, 16.628], [-0.862, 3.622, 16.564], [-6.28, 0.995, 17.474], [-3.715, 3.597, 17.448], [-8.713, -1.588, 17.477], [-1.103, 6.229, 17.455], [-9.054, 0.947, 18.326], [-6.514, 3.628, 18.309], [-1.538, 1.777, 18.254], [-4.046, -0.809, 18.253], [-6.87, -0.773, 19.288], [-4.386, 1.814, 19.216], [-9.348, 3.562, 19.237], [-1.846, 4.41, 19.176], [-4.691, 4.414, 20.113], [-2.224, 0.028, 20.094], [-7.218, 1.804, 20.094], [-9.753, -0.84, 20.114], [-5.056, 0.039, 21.023], [-2.542, 2.625, 20.971], [-7.603, 4.349, 21.031], [-0.063, 5.227, 20.959], [-7.952, 0.035, 21.89], [-5.373, 2.638, 21.894], [-0.425, 0.83, 21.926], [-2.877, 5.242, 21.972], [-5.759, -1.762, 22.743], [-3.188, 0.874, 22.802], [-8.268, 2.538, 22.824], [-0.686, 3.473, 22.753]]}}, {"contact_face": "(101)", "contact_strains_percent": [3.8, -6.8], "area_angstrom2": 69.7, "formula": "Ga46Ge80Nb12", "electron_barrier_eV": 0.78, "hole_barrier_eV": -0.13, "interface_energy_J_per_m2": 1.03, "k_mesh": [4, 4, 1], "largest_force_eV_per_angstrom": 0.076, "relaxation_settled": true, "thickest_mixed_layer_angstrom": 0.0, "contact_atoms": 58, "contact_atoms_over_3.6_angstrom_from_the_semiconductors": 46, "structure_from_the_learned_potential": {"lattice_angstrom": [[0.0, 6.951, 0.0], [-10.033, -3.476, 0.0], [1.143, 1.71, 40.514]], "species": ["Nb", "Nb", "Nb", "Nb", "Ga", "Ga", "Ga", "Ga", "Ga", "Ga", "Ga", "Ga", "Ga", "Ga", "Ga", "Ge", "Ge", "Ge", "Ge", "Ge", "Ge", "Ge", "Ge", "Ge", "Ge", "Ge", "Ge", "Ge", "Ge", "Ge", "Ge", "Ge", "Ge", "Ge", "Ge", "Ge", "Ge", "Ge", "Ge", "Ge", "Ge", "Ge", "Ge", "Ge", "Ge", "Ge", "Ge", "Ge", "Ge", "Ge", "Ge", "Ge", "Ge", "Ge", "Ge", "Ge", "Ge", "Ge", "Ge", "Ge", "Ge", "Ge", "Ge", "Ge", "Ge", "Ge", "Ge", "Ge", "Ge", "Ge", "Ge", "Ge", "Ge", "Ge", "Ge", "Ge", "Ge", "Ge", "Ge", "Ge", "Ge", "Ge", "Ge", "Ge", "Ge", "Ge", "Ge", "Ge", "Ge", "Ge", "Ge", "Ge", "Ge", "Ge", "Ge", "Ga", "Ga", "Ga", "Ga", "Ga", "Ga", "Ga", "Ga", "Ga", "Ga", "Ga", "Nb", "Nb", "Nb", "Nb", "Ga", "Ga", "Ga", "Ga", "Ga", "Ga", "Ga", "Ga", "Ga", "Ga", "Ga", "Ga", "Nb", "Nb", "Nb", "Nb", "Ga", "Ga", "Ga", "Ga", "Ga", "Ga", "Ga", "Ga", "Ga", "Ga", "Ga", "Ga"], "cartesian_positions_angstrom": [[-8.329, 1.055, -16.755], [-0.768, 1.932, -16.82], [-3.317, -0.711, -16.647], [-5.806, 3.599, -16.528], [-0.391, 6.333, -15.888], [-2.864, 3.643, -15.881], [-5.62, 0.914, -15.758], [-7.826, -1.471, -15.702], [-0.209, 3.917, -14.846], [-2.524, 1.185, -14.807], [-5.217, -1.493, -14.537], [-7.871, 2.768, -14.58], [0.15, 1.347, -14.245], [-2.267, 5.53, -14.167], [-4.647, 2.765, -14.19], [-5.921, -1.17, -12.096], [-7.976, 2.384, -12.066], [-4.06, 2.339, -11.855], [-10.01, -1.177, -11.965], [-2.019, 5.803, -11.788], [-7.952, 0.026, -11.252], [-6.045, 3.537, -11.035], [-1.996, 3.453, -11.067], [-9.977, 3.459, -11.06], [-4.041, 0.011, -11.034], [-8.002, 0.002, -8.724], [-6.032, 3.5, -8.584], [-1.992, 3.447, -8.602], [-10.012, 3.458, -8.601], [-4.03, 0.01, -8.583], [-10.004, 1.135, -7.801], [-8.031, -2.289, -7.787], [-6.04, 1.171, -7.787], [-1.996, 1.134, -7.778], [-4.003, 4.631, -7.784], [-8.027, -2.317, -5.325], [-4.013, 4.634, -5.325], [-6.02, 1.158, -5.325], [0.0, 4.634, -5.325], [-2.007, 1.158, -5.325], [-6.02, -1.158, -4.506], [-2.007, 5.793, -4.506], [-4.013, 2.317, -4.506], [-8.027, 2.317, -4.506], [0.0, 2.317, -4.506], [-6.02, -1.158, -2.048], [-2.007, 5.793, -2.048], [-4.013, 2.317, -2.048], [-8.027, 2.317, -2.048], [0.0, 2.317, -2.048], [-4.013, 0.0, -1.229], [0.0, 6.951, -1.229], [-2.007, 3.476, -1.229], [-6.02, 3.476, -1.229], [-8.027, 0.0, -1.229], [-4.013, 0.0, 1.229], [0.0, 6.951, 1.229], [-2.007, 3.476, 1.229], [-6.02, 3.476, 1.229], [-8.027, 0.0, 1.229], [-2.007, 1.158, 2.048], [-8.027, -2.317, 2.048], [0.0, 4.634, 2.048], [-4.013, 4.634, 2.048], [-6.02, 1.158, 2.048], [-2.007, 1.158, 4.506], [-8.027, -2.317, 4.506], [0.0, 4.634, 4.506], [-4.013, 4.634, 4.506], [-6.02, 1.158, 4.506], [0.0, 2.317, 5.325], [-6.02, -1.158, 5.325], [-8.027, 2.317, 5.325], [-2.007, 5.793, 5.325], [-4.013, 2.317, 5.325], [-4.024, 2.321, 7.784], [-6.029, -1.136, 7.779], [-1.986, 5.78, 7.788], [-10.027, -1.19, 7.787], [-8.056, 2.338, 7.802], [-8.047, 0.015, 8.601], [-6.036, 3.502, 8.601], [-3.996, -0.01, 8.58], [-1.992, 3.449, 8.58], [-0.023, 6.947, 8.725], [-8.084, 0.019, 11.06], [-3.989, -0.013, 11.032], [-6.031, 3.501, 11.067], [-1.98, 3.414, 11.029], [-0.078, 6.924, 11.256], [-6.01, 1.152, 11.788], [-8.052, -2.295, 11.965], [-3.964, 4.607, 11.847], [-0.052, 4.562, 12.07], [-2.112, 1.169, 12.093], [-3.386, 4.197, 14.186], [-5.762, 1.409, 14.167], [-8.167, -1.355, 14.248], [-0.168, 4.168, 14.582], [-2.81, 1.491, 14.535], [-5.499, -1.189, 14.816], [-7.825, 3.022, 14.855], [-0.194, 1.458, 15.688], [-2.403, 6.033, 15.75], [-5.162, 3.3, 15.872], [-7.638, 0.606, 15.884], [-2.222, 3.348, 16.526], [-4.718, 0.712, 16.655], [-7.265, -1.936, 16.826], [-9.738, 2.416, 16.762], [-6.955, 2.488, 17.655], [-4.367, 5.154, 17.537], [-9.48, -0.154, 17.573], [-1.906, 0.814, 17.574], [-4.084, 2.566, 18.394], [-1.636, 5.117, 18.407], [-6.595, -0.048, 18.476], [-9.182, -2.667, 18.475], [-6.264, 4.295, 19.347], [-3.777, -0.044, 19.346], [-8.851, 1.658, 19.369], [-1.301, 2.552, 19.387], [-8.463, -0.886, 20.258], [-5.904, 1.74, 20.274], [-0.986, -0.034, 20.241], [-3.444, 4.33, 20.26], [-8.063, 3.52, 21.135], [-5.584, -0.848, 21.118], [-0.615, 4.36, 21.157], [-3.106, 1.747, 21.157], [-5.256, 3.541, 22.108], [-2.802, -0.854, 22.122], [-7.744, 0.899, 22.04], [-0.295, 1.755, 22.041], [-7.438, -1.62, 22.932], [-4.973, 0.893, 22.929], [-9.96, 2.69, 22.85], [-2.515, 3.502, 22.963]]}, "structure_relaxed_in_r2scan": {"lattice_angstrom": [[0.0, 6.951, 0.0], [-10.033, -3.476, 0.0], [1.224, 1.674, 40.477]], "species": ["Nb", "Nb", "Nb", "Nb", "Ga", "Ga", "Ga", "Ga", "Ga", "Ga", "Ga", "Ga", "Ga", "Ga", "Ga", "Ge", "Ge", "Ge", "Ge", "Ge", "Ge", "Ge", "Ge", "Ge", "Ge", "Ge", "Ge", "Ge", "Ge", "Ge", "Ge", "Ge", "Ge", "Ge", "Ge", "Ge", "Ge", "Ge", "Ge", "Ge", "Ge", "Ge", "Ge", "Ge", "Ge", "Ge", "Ge", "Ge", "Ge", "Ge", "Ge", "Ge", "Ge", "Ge", "Ge", "Ge", "Ge", "Ge", "Ge", "Ge", "Ge", "Ge", "Ge", "Ge", "Ge", "Ge", "Ge", "Ge", "Ge", "Ge", "Ge", "Ge", "Ge", "Ge", "Ge", "Ge", "Ge", "Ge", "Ge", "Ge", "Ge", "Ge", "Ge", "Ge", "Ge", "Ge", "Ge", "Ge", "Ge", "Ge", "Ge", "Ge", "Ge", "Ge", "Ge", "Ga", "Ga", "Ga", "Ga", "Ga", "Ga", "Ga", "Ga", "Ga", "Ga", "Ga", "Nb", "Nb", "Nb", "Nb", "Ga", "Ga", "Ga", "Ga", "Ga", "Ga", "Ga", "Ga", "Ga", "Ga", "Ga", "Ga", "Nb", "Nb", "Nb", "Nb", "Ga", "Ga", "Ga", "Ga", "Ga", "Ga", "Ga", "Ga", "Ga", "Ga", "Ga", "Ga"], "cartesian_positions_angstrom": [[-8.328, 1.035, -16.728], [-0.783, 1.922, -16.822], [-3.345, -0.706, -16.616], [-5.799, 3.586, -16.506], [-0.369, 6.323, -15.83], [-2.884, 3.637, -15.832], [-5.625, 0.892, -15.746], [-7.814, -1.516, -15.666], [-0.28, 3.874, -14.771], [-2.538, 1.204, -14.851], [-5.211, -1.522, -14.496], [-7.849, 2.706, -14.531], [0.148, 1.34, -14.23], [-2.273, 5.529, -14.163], [-4.63, 2.711, -14.152], [-5.905, -1.172, -12.045], [-7.97, 2.379, -12.026], [-4.089, 2.368, -11.797], [-10.018, -1.152, -11.949], [-2.006, 5.844, -11.786], [-7.948, 0.018, -11.236], [-6.058, 3.541, -10.986], [-2.007, 3.477, -11.08], [-9.971, 3.476, -11.056], [-4.027, 0.026, -11.022], [-8.002, 0.008, -8.709], [-6.042, 3.511, -8.552], [-1.994, 3.464, -8.61], [-10.014, 3.468, -8.595], [-4.022, 0.02, -8.576], [-10.008, 1.138, -7.807], [-8.038, -2.283, -7.777], [-6.034, 1.168, -7.788], [-1.994, 1.147, -7.784], [-4.001, 4.637, -7.786], [-8.027, -2.317, -5.325], [-4.013, 4.634, -5.325], [-6.02, 1.158, -5.325], [0.0, 4.634, -5.325], [-2.007, 1.158, -5.325], [-6.02, -1.158, -4.506], [-2.007, 5.793, -4.506], [-4.013, 2.317, -4.506], [-8.027, 2.317, -4.506], [0.0, 2.317, -4.506], [-6.02, -1.158, -2.048], [-2.007, 5.793, -2.048], [-4.013, 2.317, -2.048], [-8.027, 2.317, -2.048], [0.0, 2.317, -2.048], [-4.013, 0.0, -1.229], [0.0, 6.951, -1.229], [-2.007, 3.476, -1.229], [-6.02, 3.476, -1.229], [-8.027, 0.0, -1.229], [-4.013, 0.0, 1.229], [0.0, 6.951, 1.229], [-2.007, 3.476, 1.229], [-6.02, 3.476, 1.229], [-8.027, 0.0, 1.229], [-2.007, 1.158, 2.048], [-8.027, -2.317, 2.048], [0.0, 4.634, 2.048], [-4.013, 4.634, 2.048], [-6.02, 1.158, 2.048], [-2.007, 1.158, 4.506], [-8.027, -2.317, 4.506], [0.0, 4.634, 4.506], [-4.013, 4.634, 4.506], [-6.02, 1.158, 4.506], [0.0, 2.317, 5.325], [-6.02, -1.158, 5.325], [-8.027, 2.317, 5.325], [-2.007, 5.793, 5.325], [-4.013, 2.317, 5.325], [-4.029, 2.314, 7.787], [-6.036, -1.147, 7.785], [-1.996, 5.784, 7.789], [-10.025, -1.192, 7.778], [-8.056, 2.338, 7.808], [-8.05, 0.008, 8.596], [-6.036, 3.488, 8.612], [-4.008, -0.02, 8.579], [-1.988, 3.441, 8.554], [-0.028, 6.944, 8.71], [-8.097, 0.001, 11.058], [-4.008, -0.024, 11.027], [-6.029, 3.477, 11.083], [-1.977, 3.412, 10.989], [-0.087, 6.935, 11.238], [-6.031, 1.11, 11.79], [-8.052, -2.321, 11.958], [-3.946, 4.584, 11.801], [-0.066, 4.574, 12.028], [-2.131, 1.174, 12.05], [-3.42, 4.239, 14.157], [-5.776, 1.422, 14.169], [-8.2, -1.328, 14.237], [-0.187, 4.247, 14.535], [-2.831, 1.526, 14.502], [-5.513, -1.205, 14.862], [-7.769, 3.086, 14.778], [-0.237, 1.521, 15.678], [-2.434, 6.065, 15.756], [-5.176, 3.32, 15.839], [-7.685, 0.636, 15.842], [-2.261, 3.374, 16.517], [-4.718, 0.716, 16.625], [-7.282, -1.914, 16.832], [-9.767, 2.447, 16.738], [-6.958, 2.478, 17.609], [-4.398, 5.14, 17.548], [-9.474, -0.152, 17.556], [-1.899, 0.81, 17.602], [-4.074, 2.561, 18.373], [-1.612, 5.112, 18.418], [-6.582, -0.056, 18.464], [-9.17, -2.68, 18.478], [-6.283, 4.282, 19.332], [-3.754, -0.055, 19.364], [-8.821, 1.666, 19.346], [-1.264, 2.56, 19.4], [-8.439, -0.895, 20.244], [-5.876, 1.722, 20.239], [-0.973, -0.036, 20.251], [-3.424, 4.318, 20.244], [-8.062, 3.497, 21.144], [-5.584, -0.874, 21.088], [-0.565, 4.355, 21.156], [-3.096, 1.742, 21.124], [-5.237, 3.528, 22.069], [-2.775, -0.874, 22.115], [-7.711, 0.891, 22.009], [-0.266, 1.743, 22.022], [-7.402, -1.638, 22.933], [-4.946, 0.875, 22.884], [-9.922, 2.682, 22.879], [-2.448, 3.496, 22.938]]}}], "notes_on_the_results": {"notes": ["at hole barriers under 0.02 eV the Fermi level is inside r²SCAN's own valence band, whose holes may hold the barrier up", "the search could add or remove atoms at the chemical potentials given, as if from a reservoir, and the interface energy includes what that gained; had the two crystals been their only source, with pure elements left over, the same cells would give 1.27 J/m², or less if those elements reacted in turn"]}, "run_times": ["structure search with the learned potential PET-MAD, 6 runs (137 to 207 atoms): 444 to 786 s each on 16 vCPUs (AMD EPYC, Intel Xeon).", "r²SCAN relaxation in our DFT code (190 atoms): 305 s on 60 vCPUs (Intel Xeon).", "r²SCAN single point in our DFT code (190 atoms): 1,837 s on 60 vCPUs (Intel Xeon).", "r²SCAN relaxation in our DFT code, 3 runs (137 to 170 atoms): 150 to 255 s each on 16 vCPUs (AMD EPYC, Intel Xeon).", "r²SCAN single point in our DFT code, 3 runs (137 to 170 atoms): 88 to 186 s each on 60 vCPUs (AMD EPYC, Intel Xeon)."]}